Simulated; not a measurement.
{"material": "amorphous SiO₂/largely crystalline HfO₂ with an oxide layer of 75% Ga and 25% Mo", "family": "dipole layers between amorphous silica and largely crystalline hafnia", "design": {"dopant": "Mo", "codopant": "Ga", "share": 75}, "added_cations_1e14_per_cm2": {"Ga": 5.44, "Mo": 1.81}, "method": "Learned potentials made this structure. NEP89 quenched the two films, and PET-MAD relaxed them, and then, with every mass set to 25 u, melted the middle of the stack at 5000 K, held it at 3200 K for 4.5 ps, cooled it to 1400 K in 9 ps and then to 100 K, and relaxed it. r²SCAN at 500 eV (PAW, Γ point, dipole correction) then relaxed it for up to 12 steps, towards 0.12 eV/Å. Atoms tagged 0 stayed where the potentials put them, and those tagged 2 moved as one body. The undoped stacks' and crystalline oxides' values were calculated beforehand in the DFT code, with the same PAW files. A threshold shift is the vacuum step of a blank, which is the same stack with a layer of HfO₂, less this stack's.", "check_against_measurements": "This method missed its check: for six elements, differences between mean shifts were 0.32 V off, where 0.25 was allowed and predicting no change gives 0.44. That supports a large change's direction, and not its size. The other quantities are unchecked. No measured shift was compared for Ga. No measured shift was compared for Mo.", "limits": "There is no silicon channel, gate metal or fixed charge, and the layer was put at the interface by hand. The potentials have no explicit long-range electrostatics. PET-MAD's energies favour large dipoles more than r²SCAN's do, so it probably exaggerates differences between layers. The slab's free faces can set its gap. The melt's height is fixed by an assumed volume for each oxide, which the added thickness mostly repeats.", "note": "This is one small glass. Its step scatters from glass to glass by 0.6 to 1.2 V, depending on the layer, so only the mean of many is a prediction. A state's shares are as the DFT code divides it among the atoms, and another division would give other shares.", "zero_of_the_shifts": "The blank only adds HfO₂ to HfO₂, which should shift nothing, yet its vacuum step lies 0.26 ± 0.05 V from that of the stack with no layer, for an unknown cause. So the zero of these shifts is unsure by about that much, and those from the blank were mostly more negative than the measured ones.", "threshold_shift_of_all_cells_V": {"mean": 0.204, "standard_error": 0.068, "cells": 126, "mean_from_the_stack_with_no_layer": 0.467}, "r2SCAN": {"vacuum_step_hafnia_less_silica_eV": -1.304, "slab_gap_eV": 2.519, "highest_filled_state_shares": {"O": 0.95, "Si": 0.0, "Hf": 0.04, "Ga": 0.0, "Mo": 0.0}, "lowest_empty_state_shares": {"O": 0.39, "Si": 0.02, "Hf": 0.01, "Ga": 0.02, "Mo": 0.57}, "threshold_shift_V": -0.624, "largest_force_left_eV_per_angstrom": 0.074, "dopants": {"Ga": {"effective_coordination_number": 4.26, "oxygen_bond_angstrom": 1.881, "share_of_its_oxygens_on_Si": 0.14, "share_of_its_oxygens_on_Hf": 0.68}, "Mo": {"effective_coordination_number": 4.32, "oxygen_bond_angstrom": 1.815, "share_of_its_oxygens_on_Si": 0.22, "share_of_its_oxygens_on_Hf": 0.22}}, "Si_O_Si_bridges": 45, "oxygens_on_one_Si": 6, "O_O_bonds": 0}, "structure_from_the_learned_potentials": {"cell_angstrom": [10.5, 10.5, 29.0], "elements": "O O O O Si O O Si Si Si O O Si O O O O Si Si O O O O O Si Si O Si O O O O O Si Si Si O Si Si Si Si O O O O O O Si O O O O O O O O O O Si Si Si O O Si O O Si O O O Si O O O O O Hf O O Hf O O O O Hf O O O O O O O Hf O Hf O Hf O O Hf O O Hf Hf Hf Hf O Hf Hf O O Hf O O Hf O O O O O O Hf Hf O Hf O O O O O Hf Hf Hf O O Hf O Hf O O Hf O O O Ga O O O Ga O O O O O Ga O O O Mo Ga O Ga O O O Ga Mo", "tags": "10110100000110001001000101100101011111111000110110010101111011101001000121111222212212211111221112221112111221121212212121112112121222221221122211111111111111111111111", "positions_angstrom": [[2.688, 7.176, 9.77], [8.428, 9.501, 7.336], [1.299, 2.334, 9.496], [1.856, 8.787, 15.383], [6.46, 1.243, 5.86], [7.311, 6.658, 11.74], [7.334, 5.438, 5.577], [0.918, 10.482, 6.374], [5.293, 10.36, 8.105], [8.407, 6.592, 6.035], [3.147, 2.494, 5.943], [2.974, 5.821, 11.922], [6.562, 7.924, 11.038], [2.041, 4.934, 5.913], [6.105, 4.55, 7.827], [6.341, 0.931, 7.452], [5.322, 10.468, 9.692], [0.314, 2.493, 8.187], [7.405, 8.448, 8.032], [1.797, 9.738, 10.094], [0.814, 1.424, 7.097], [8.409, 8.034, 5.205], [5.873, 8.886, 7.643], [4.619, 5.279, 9.943], [0.693, 5.272, 6.781], [5.348, 10.473, 11.316], [5.627, 1.461, 11.932], [3.574, 0.929, 5.988], [9.287, 2.164, 8.58], [5.386, 2.878, 9.75], [3.861, 0.274, 7.464], [3.854, 10.116, 11.73], [2.281, 0.068, 5.476], [0.487, 9.444, 9.181], [2.69, 8.286, 14.093], [1.515, 5.077, 11.887], [5.713, 5.641, 13.551], [1.15, 6.723, 9.497], [9.102, 1.398, 9.998], [7.022, 5.329, 12.668], [2.279, 9.968, 11.623], [7.872, 6.982, 7.528], [10.147, 10.115, 5.426], [5.003, 0.852, 5.19], [6.451, 9.371, 11.815], [0.079, 7.93, 9.584], [0.218, 3.897, 7.446], [6.383, 2.569, 11.007], [1.627, 0.92, 11.951], [9.927, 5.966, 6.01], [1.153, 6.205, 8.009], [4.973, 7.539, 10.961], [7.592, 0.254, 5.2], [1.935, 8.748, 12.699], [3.555, 4.084, 7.954], [7.584, 1.627, 10.425], [0.541, 5.359, 13.139], [6.809, 3.942, 11.774], [1.059, 2.195, 11.126], [6.264, 4.364, 6.195], [3.824, 6.46, 10.667], [9.767, 10.42, 9.696], [0.745, 5.559, 10.541], [4.898, 4.13, 8.867], [9.938, 2.103, 11.214], [6.743, 2.852, 5.745], [3.355, 4.049, 6.328], [1.722, 3.476, 11.834], [0.94, 9.397, 7.578], [4.732, 4.597, 5.64], [8.635, 9.6, 5.727], [7.347, 8.278, 9.654], [4.495, 9.586, 21.995], [10.423, 6.141, 18.394], [8.078, 10.118, 17.733], [3.007, 4.395, 19.829], [9.366, 4.422, 18.562], [7.264, 0.84, 23.754], [1.966, 9.584, 21.788], [0.724, 2.586, 23.377], [7.263, 7.842, 23.766], [7.164, 7.281, 15.427], [7.263, 4.335, 23.76], [4.82, 4.34, 23.803], [4.256, 0.831, 18.434], [4.82, 7.834, 23.805], [4.499, 2.588, 21.99], [8.332, 7.953, 20.092], [0.552, 0.986, 19.782], [5.681, 4.129, 19.851], [0.594, 7.846, 20.186], [2.772, 9.63, 18.133], [5.968, 2.587, 23.383], [9.742, 9.586, 21.997], [4.303, 4.148, 18.069], [6.862, 10.042, 15.373], [6.888, 2.507, 19.656], [4.821, 0.839, 23.805], [7.214, 6.095, 21.805], [5.967, 9.586, 23.386], [0.047, 9.504, 18.34], [5.384, 9.63, 17.887], [9.63, 0.924, 18.306], [0.718, 6.087, 23.379], [1.624, 2.734, 19.731], [1.554, 9.621, 19.771], [2.844, 2.403, 18.069], [3.38, 7.836, 22.274], [5.963, 6.087, 23.386], [8.4, 0.742, 20.074], [0.257, 2.969, 18.022], [8.627, 7.838, 22.288], [0.451, 4.365, 20.057], [7.213, 9.588, 21.801], [6.56, 5.972, 19.813], [4.497, 6.089, 21.986], [10.076, 4.34, 23.808], [9.495, 9.107, 15.133], [2.017, 7.84, 23.752], [5.81, 0.748, 19.84], [9.743, 6.09, 21.993], [1.571, 6.125, 19.687], [7.034, 9.608, 19.538], [3.099, 0.828, 20.136], [3.383, 4.338, 22.271], [0.299, 6.181, 15.576], [8.749, 4.671, 16.113], [1.97, 2.589, 21.788], [5.423, 2.469, 18.007], [2.017, 4.334, 23.746], [4.217, 7.889, 18.426], [3.385, 0.837, 22.272], [8.631, 4.339, 22.286], [10.076, 0.838, 23.806], [9.746, 2.59, 21.994], [0.722, 9.584, 23.378], [3.084, 7.866, 20.138], [8.634, 0.838, 22.283], [2.017, 0.835, 23.742], [5.431, 4.981, 16.25], [5.012, 9.571, 15.701], [1.967, 6.093, 21.793], [10.074, 7.835, 23.81], [7.219, 2.592, 21.799], [1.49, 2.801, 16.621], [0.783, 1.038, 16.566], [5.826, 7.945, 19.759], [8.239, 4.33, 20.218], [9.73, 7.856, 18.86], [2.603, 4.358, 16.543], [7.595, 5.581, 18.179], [2.45, 6.753, 17.869], [0.331, 3.432, 15.031], [4.198, 8.864, 14.039], [1.982, 10.2, 16.478], [4.659, 7.683, 16.353], [2.952, 6.648, 14.578], [4.884, 6.02, 18.585], [9.956, 4.904, 14.661], [2.049, 6.127, 16.202], [8.398, 5.053, 13.56], [4.847, 6.295, 15.011], [8.294, 2.576, 18.225], [3.729, 0.505, 16.232], [8.649, 7.721, 17.363], [7.179, 5.652, 16.399], [8.125, 8.816, 16.058]]}, "structure_after_r2SCAN": {"cell_angstrom": [10.5, 10.5, 29.0], "elements": "O O O O Si O O Si Si Si O O Si O O O O Si Si O O O O O Si Si O Si O O O O O Si Si Si O Si Si Si Si O O O O O O Si O O O O O O O O O O Si Si Si O O Si O O Si O O O Si O O O O O Hf O O Hf O O O O Hf O O O O O O O Hf O Hf O Hf O O Hf O O Hf Hf Hf Hf O Hf Hf O O Hf O O Hf O O O O O O Hf Hf O Hf O O O O O Hf Hf Hf O O Hf O Hf O O Hf O O O Ga O O O Ga O O O O O Ga O O O Mo Ga O Ga O O O Ga Mo", "tags": "10110100000110001001000101100101011111111000110110010101111011101001000121111222212212211111221112221112111221121212212121112112121222221221122211111111111111111111111", "positions_angstrom": [[2.679, 7.21, 9.759], [8.428, 9.501, 7.336], [1.298, 2.381, 9.497], [1.815, 9.02, 15.307], [6.46, 1.243, 5.86], [7.307, 6.686, 11.682], [7.334, 5.438, 5.577], [0.918, 10.482, 6.374], [5.293, 10.36, 8.105], [8.407, 6.592, 6.035], [3.147, 2.494, 5.943], [2.981, 5.847, 11.898], [6.553, 7.957, 11.013], [2.041, 4.934, 5.913], [6.105, 4.55, 7.827], [6.341, 0.931, 7.452], [5.365, 10.494, 9.682], [0.314, 2.493, 8.187], [7.405, 8.448, 8.032], [1.774, 9.809, 10.049], [0.814, 1.424, 7.097], [8.409, 8.034, 5.205], [5.873, 8.886, 7.643], [4.622, 5.306, 9.916], [0.693, 5.272, 6.781], [5.352, 10.495, 11.302], [5.624, 1.475, 11.936], [3.574, 0.929, 5.988], [9.287, 2.164, 8.58], [5.364, 2.885, 9.762], [3.861, 0.274, 7.464], [3.845, 10.144, 11.64], [2.281, 0.068, 5.476], [0.461, 9.468, 9.169], [2.66, 8.485, 14.041], [1.51, 5.137, 11.871], [5.679, 5.767, 13.501], [1.144, 6.75, 9.483], [9.093, 1.415, 10.003], [6.979, 5.39, 12.632], [2.27, 10.04, 11.564], [7.872, 6.982, 7.528], [10.147, 10.115, 5.426], [5.003, 0.852, 5.19], [6.444, 9.39, 11.813], [0.074, 7.954, 9.582], [0.218, 3.897, 7.446], [6.368, 2.595, 11.018], [1.665, 0.995, 11.935], [9.927, 5.966, 6.01], [1.153, 6.205, 8.009], [4.967, 7.575, 10.926], [7.592, 0.254, 5.2], [1.896, 8.838, 12.633], [3.555, 4.084, 7.954], [7.582, 1.677, 10.436], [0.537, 5.504, 13.097], [6.759, 3.978, 11.784], [1.053, 2.252, 11.123], [6.264, 4.364, 6.195], [3.824, 6.486, 10.64], [9.737, 10.43, 9.695], [0.742, 5.582, 10.518], [4.898, 4.13, 8.867], [9.939, 2.118, 11.212], [6.743, 2.852, 5.745], [3.355, 4.049, 6.328], [1.683, 3.534, 11.858], [0.94, 9.397, 7.578], [4.732, 4.597, 5.64], [8.635, 9.6, 5.727], [7.361, 8.316, 9.648], [4.411, 9.899, 21.863], [10.366, 6.441, 18.271], [8.011, 10.423, 17.566], [2.931, 4.7, 19.701], [9.307, 4.719, 18.43], [7.18, 1.153, 23.622], [1.882, 9.897, 21.656], [0.64, 2.899, 23.245], [7.179, 8.155, 23.634], [7.145, 7.502, 15.256], [7.179, 4.648, 23.629], [4.736, 4.653, 23.671], [4.197, 1.137, 18.316], [4.736, 8.147, 23.674], [4.415, 2.901, 21.858], [8.269, 8.268, 19.948], [0.484, 1.294, 19.639], [5.615, 4.424, 19.71], [0.521, 8.154, 20.063], [2.714, 9.917, 18.012], [5.884, 2.9, 23.251], [9.658, 9.899, 21.866], [4.264, 4.45, 17.94], [6.805, 10.271, 15.195], [6.826, 2.807, 19.524], [4.738, 1.152, 23.674], [7.131, 6.408, 21.673], [5.883, 9.899, 23.254], [-0.018, 9.804, 18.214], [5.327, 9.934, 17.758], [9.576, 1.218, 18.152], [0.634, 6.4, 23.247], [1.555, 3.044, 19.603], [1.483, 9.927, 19.643], [2.794, 2.695, 17.948], [3.296, 8.149, 22.142], [5.879, 6.4, 23.254], [8.331, 1.036, 19.934], [0.218, 3.283, 17.887], [8.544, 8.151, 22.156], [0.37, 4.662, 19.938], [7.129, 9.901, 21.669], [6.494, 6.28, 19.691], [4.413, 6.402, 21.854], [9.992, 4.653, 23.676], [9.45, 9.438, 14.962], [1.933, 8.153, 23.62], [5.744, 1.047, 19.714], [9.66, 6.403, 21.861], [1.499, 6.424, 19.57], [6.976, 9.917, 19.388], [3.028, 1.128, 20.007], [3.299, 4.651, 22.139], [0.247, 6.428, 15.47], [8.731, 4.918, 16.078], [1.886, 2.902, 21.656], [5.374, 2.761, 17.881], [1.933, 4.646, 23.614], [4.162, 8.182, 18.319], [3.301, 1.15, 22.14], [8.547, 4.652, 22.154], [9.993, 1.151, 23.674], [9.662, 2.903, 21.862], [0.638, 9.897, 23.246], [3.011, 8.173, 20.014], [8.55, 1.151, 22.151], [1.933, 1.148, 23.61], [5.412, 5.251, 16.184], [4.957, 9.864, 15.617], [1.883, 6.406, 21.661], [9.99, 8.148, 23.678], [7.135, 2.905, 21.668], [1.463, 3.069, 16.504], [0.736, 1.309, 16.476], [5.764, 8.26, 19.635], [8.157, 4.642, 20.084], [9.673, 8.154, 18.727], [2.56, 4.635, 16.428], [7.556, 5.932, 18.067], [2.395, 7.035, 17.758], [0.283, 3.631, 14.98], [4.148, 9.105, 13.978], [1.929, 10.471, 16.359], [4.649, 7.953, 16.257], [2.944, 6.874, 14.512], [4.816, 6.318, 18.489], [9.921, 5.103, 14.594], [1.989, 6.386, 16.106], [8.366, 5.135, 13.506], [4.848, 6.554, 14.931], [8.245, 2.875, 18.106], [3.659, 0.796, 16.108], [8.641, 8.046, 17.201], [7.164, 5.928, 16.289], [8.09, 9.086, 15.875]]}, "run_times": ["melt and quench of 2 cells with the learned potential PET-MAD, 64 runs (167 atoms): 2,276 to 6,122 s each on 4 vCPUs (AMD EPYC, Intel Xeon).", "r²SCAN relaxation, 128 runs (167 atoms): 87 to 890 s each on 16 vCPUs (AMD EPYC, Intel Xeon).", "HSE06 single point, 4 runs (167 atoms): 673 to 1,024 s each on 16 vCPUs (AMD EPYC, Intel Xeon)."]}